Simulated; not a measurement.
{"formula": "Ga3BN4", "space_group": "Cm", "property": "point defect", "of": {"defect": "Ga vacancy", "site": ["Ga", "2a", 0.2404, 0, 0.5795]}, "method": {"name": "r²SCAN supercell at one k-point, searched from several starting structures in PBEsol, corrected for its size, and set against HSE06's band edges", "program": "VASP 6.6.1, with our DFT code for the band edges and the permittivity, and pydefect 0.10.1 for the correction", "known_error": "This sort of defect wasn't checked systematically, but donors' levels deeper than 0.1 eV were 0.4 eV from measured ones on average, and anion vacancies' 0.6 eV; formation energies were 0.5 eV off for Schottky and Frenkel pairs, nearly all in halides, and a like calculation of neutral oxygen vacancies was 0.8 eV off."}, "notes": ["At a charge of −1 or above, the vacancy's holes can bond the anions around it in many ways. So further starting structures brought those anions together, or moved one towards the empty site. The most promising new structures, if any, were also relaxed in r²SCAN, and count where it finds them clearly lower. A still lower one isn't ruled out.", "Only the nearest neighbours are listed, so longer bonds may be left out.", "The remaining notes are on the crystal's structure and ground state.", "The gap in r²SCAN is typically 20 to 30% too narrow, by our tests."], "caution": "Some of these results are doubtful; see the notes after them.", "values": {"stable_charges": null, "transition_levels": null, "formation_energy_with_fermi_level_at_valence_band_top_eV": null, "formation_energy_with_fermi_level_in_mid_gap_eV": null}, "structure": {"cell": {"a": 11.122, "b": 3.045, "c": 5.264, "beta": 117}, "sites": [["Ga", "2a", 0, 0, 0], ["Ga", "2a", 0.2404, 0, 0.5795], ["Ga", "2a", 0.4822, 0, 0.4809], ["B", "2a", 0.7351, 0, 0.0501], ["N", "2a", 0.0517, 0, 0.3894], ["N", "2a", 0.2871, 0, 0.256], ["N", "2a", 0.5748, 0, 0.8993], ["N", "2a", 0.8011, 0, 0.8373]], "relaxed_in": "r²SCAN", "starting_structure": "an ordered model of a disordered alloy, made by putting other elements into a structure from the Materials Project or the Crystallography Open Database and relaxing it with the learned potential PET-OMat"}, "ground_state": {"method": "r²SCAN", "program": "our DFT code", "energy_above_hull_meV_per_atom": 271, "magnetic_order": "none"}, "notes_on_the_results": {"notes": ["The perfect crystal gains by a distortion that a defect or a carrier set off in another calculation, so it is probably unstable at 0 K, and these numbers are for the undistorted form.", "Charges from +1 to −3 were calculated, in a supercell of 80 atoms whose images lie 9.5 Å apart. There, at one mean-value k-point, away from Γ, VASP relaxed 37 defect structures with PBEsol, and then, with r²SCAN, the best at each charge that the defect held. A relaxation stops, often at its first step in the second functional, once it is predicted to gain under 4 meV more in the first or 8 meV in the second, and that gain is counted. One that runs out of steps may have up to 50 meV left. The size correction (after Kumagai and Oba) uses a static permittivity taken as 10 to over 200 by axis. In our DFT code's perturbation theory with r²SCAN a polar vibration is imaginary, at 175i cm⁻¹, so the crystal has no static permittivity of its own, and that vibration is taken as real and very soft. Of three sites it is on the one that is lowest at a charge of −3, by 1.61 and 2.80 eV in PBEsol. Its other charges were started only there, and on another site its levels may differ.", "In our DFT code's perturbation theory with r²SCAN a polar vibration at Γ is imaginary, at 175i cm⁻¹, so the crystal would distort, unless zero-point motion or heat holds it. The numbers below are for its undistorted form, and may include some of that distortion's gain. Any correction for the cell's size uses a stand-in for its permittivity. So they are printed only as calculated, and, whatever is said below, none counts as a value.", "The band edges are HSE06's, by our DFT code, 3.6 eV apart. Aligned by the mean electrostatic potential, HSE06's valence-band top lies 0.57 eV below r²SCAN's, and its conduction-band bottom 0.31 eV above r²SCAN's, whose gap is 2.76 eV with the supercell's settings. Unless it is said below, a deep level stays put while those edges move, so its depth changes by that edge's shift.", "As the Fermi level rises through the gap, the defect's charge goes from +1 to −3. (+1/−3) isn't settled: at a charge of 0, its hole might trap itself in so polar a crystal, and no distortion that would trap it was calculated. The charge of +1 may not be stable at all, since the state at a charge of 0 may lie lower.", "At a charge of −3, its 4 nearest N (at first 1.87 to 1.99 Å away) move by up to 0.4 Å outwards and 0.1 Å inwards. At a charge of +1, one N atom nearby moves 2.0 Å, into the empty site, and then has 2 N at 1.24 to 1.44 Å.", "Formation energy: 1.47 eV with the Fermi level in mid-gap (2.14 eV at the valence-band top and −3.99 eV at the conduction-band bottom), under the conditions of growth that favour the defect most, with a chemical potential, counted from the element at 0 K, of −0.28 eV for Ga, in equilibrium with N₂ gas at 1000 K and 1 bar and solid GaN from the Materials Project. Under the conditions that favour it least, it costs 0.28 eV more. Where the energy is below zero, the defect would form until it had moved the Fermi level. These energies put the crystal 271 meV per atom above its competing phases of other formulas, so it is taken as level with them, which narrows the chemical potentials' range or fixes them.", "At a charge of −2 the defect can capture an electron from the conduction-band bottom, which frees 2.49 eV. The atoms then move, by 1.8 amu^½ Å in mass-weighted distance, and give 0.75 eV to phonons, so the emission peaks at 1.73 eV. Of that relaxation, 0.30 eV is the correction for the cell's size, mostly for the ions' polarisation beyond it. The motion and its forces are only those within the cell. By the forces that set off that motion, the phonons' mean energy is 59 meV, and so the Huang–Rhys factor is 13. That makes the band 0.50 eV wide at half its height in the cold, and 0.55 eV at 300 K. The two states' parabolas cross 1.00 eV up, which is the classical barrier to capture without light. Any error in HSE06's gap passes into these energies. This capture is at the level (−2/−3), 1.15 eV above the valence-band top and 2.49 eV below the conduction-band bottom. That isn't among the levels above, since the state at a charge of −2 misses being stable by 0.05 eV where it comes nearest. In that state the hole traps itself. 63% of its orbital is on one N. The N's 3 bonds to Ga, of 1.82 Å, lengthen by 0.03 Å. The N moves 0.18 Å relative to those neighbours.", "These further numbers aren't settled. A state at a charge of 0 isn't counted, since this method can't put a further, loosely held hole on the same footing as the trapped first one. If it is counted, then by r²SCAN's own states, at +1, 0, −1, −2 and −3, without the trapped one, (+1/−3) lies 1.20 eV above the valence-band top, and the metastable (0/−1) lies 1.29 eV above the valence-band top.", "The remaining notes are on the crystal's structure and ground state.", "Another structure of this formula, one from the Materials Project in space group P-43m, lies 45 meV per atom below the crystal."]}, "run_times": {"this_property": ["Our DFT code, r²SCAN single point (8 atoms, 135 k-points): 4 s on 4 vCPUs (AMD EPYC).", "Our DFT code, HSE06 single point (8 atoms, 135 k-points): 19 s on 16 vCPUs (Intel Xeon).", "Our DFT code, r²SCAN single point with band energies (8 atoms, 270 k-points, bands at 4 k-points): 6 s on 4 vCPUs (AMD EPYC).", "Our DFT code, r²SCAN DFPT Γ-point phonons, permittivity and Born charges with their ground state (8 atoms, 200 k-points, further k-points of its own for the field's response): 26 s on 16 vCPUs (Intel Xeon).", "pydefect, finite-size charge corrections, 46 runs: 3 to 21 s each on 4 vCPUs, summing to 3.8 min.", "Its runs, timed or not, include those on the perfect crystal, and any on an element, but not those behind its hull of competing phases."]}}